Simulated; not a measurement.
{"formula": "CsGdCdSe3", "space_group": "Cmcm", "property": "relaxed structure and ground state", "method": {"name": "r²SCAN", "program": "VASP 6.6.1", "in_general": "The crystal is relaxed with density functional theory in VASP, a plane-wave PAW code, using r²SCAN, a meta-GGA functional, with spin. DFT starts from a learned potential's guess (PET-MAD or PET-OMat) where that lies near the starting structure, and from the starting structure too where the guess goes far. A few collinear magnetic orders are tried wherever a moment survives, and the relaxation keeps the starting symmetry unless such an order lowers it. All this is at 0 K, for perfectly ordered crystals, without zero-point energy, spin–orbit coupling, a Hubbard U or long-range dispersion forces. VASP gives the energies, forces and stresses, and our own optimiser moves the atoms and the cell, with the stress corrected for the finite cutoff."}, "structure": {"cell": {"a": 4.314, "b": 16.108, "c": 11.238}, "sites": [["Cs", "4c", 0, 0.2571, 0.25], ["Gd", "4a", 0, 0, 0], ["Cd", "4c", 0, 0.5406, 0.25], ["Se", "4c", 0, 0.9411, 0.25], ["Se", "8f", 0, 0.3812, 0.5476]], "relaxed_in": "r²SCAN", "starting_structure": "a measured one from the Crystallography Open Database", "before_relaxation": {"space_group": "Cmcm", "cell": {"a": 4.278, "b": 15.832, "c": 11.155}, "sites": [["Cs", "4c", 0, 0.2577, 0.25], ["Gd", "4a", 0, 0, 0], ["Cd", "4c", 0, 0.5417, 0.25], ["Se", "4c", 0, 0.9404, 0.25], ["Se", "8f", 0, 0.3786, 0.5471]]}}, "values": {"volume_Å3_per_atom": 32.54, "density_g_per_cm3": 5.44, "formation_energy_eV_per_atom": -1.599, "cohesive_energy_eV_per_atom": 3.83, "band_gap_eV": 2.31, "least_direct_gap_eV": 2.33, "magnetic_order": "antiferromagnetic", "net_spin_moment_μB_per_formula_unit": 0.0, "largest_atomic_spin_moment_μB": 6.98}, "measured": ["Measured at 153 K: a = 4.278 Å, b = 15.832 Å and c = 11.155 Å (Mitchell et al., Inorganic Chemistry, 2003; COD 4313792). The relaxed volume is 3.4% larger. In the measured cell, the relaxed fractional coordinates put every atom within 0.05 Å of its measured place."], "notes_on_the_results": {"notes": ["Relaxed CsGdCdSe₃: space group Cmcm, 12 atoms in the primitive cell, 32.54 Å³ per atom, 5.44 g/cm³", "Neighbours: Cs has 8 Se (2 at 3.67, 4 at 3.85 and 2 at 3.90 Å). Gd has 6 Se (4 at 2.93 and 2 at 2.97 Å) [GdSe₆ octahedron, angles 85 to 95°]. Cd has 4 Se (2 at 2.60 and 2 at 2.69 Å) [CdSe₄ tetrahedron, angles 107 to 122°]. Se1 has 2 Cd at 2.69 Å (107° apart), 2 Gd at 2.97 Å and 2 Cs at 3.67 Å. Se2 has 1 Cd at 2.60 Å, 2 Gd at 2.93 Å and 3 Cs (2 at 3.85 and 1 at 3.90 Å). The shortest Gd–Cd distance is 3.60 Å.", "Formation energy: −1.599 eV per atom, from bcc Cs (space group Im-3m), ferromagnetic hcp Gd (space group P6_3/mmc), hcp Cd (space group P6_3/mmc) and trigonal Se (space group P3_121).", "Magnetism: antiferromagnetic, with no net moment. Spins are parallel out to 4.31 Å, and opposed in all of the Gd–Gd pairs at 5.62 Å and in all at 7.08 Å. The spins form alternating (001) layers, 5.6 Å apart. The pairs that Se bridges at over 140° are Gd–Se–Gd at 5.62 Å (143°), all opposed. The moments within atomic spheres, whose radii are about 0.4 of each atom's shortest bond and so grow with it, are Gd ±6.98 μB.", "No state is clearly lower than this one, of those found from nine collinear starts. On the structure relaxed from parallel spins, rougher runs with fewer k-points give the states these energies in meV per Gd, by the share of Gd–Gd pairs that are opposed: all at 4.31 Å, all at 5.62 Å and half at 8.34 Å, −2.6; all at 4.31 Å, half at 5.62 Å and half at 8.34 Å, −2.2; all at 4.31 Å, none at 5.62 Å and half at 8.34 Å, −1.6; this order (none at 4.31 Å, all at 5.62 Å and none at 8.34 Å), −1.1; parallel, 0. With the full k-points, and relaxed only where that promised a gain, this state lies 0.9 meV per Gd below parallel spins. This order promised next to none, so its structure is the one to which the parallel start relaxed. The list leaves out further states, from −0.9 up.", "Band gap (r²SCAN): 2.31 eV, indirect, from Γ to the zone-boundary point k = (0, 1, 0). The least direct gap is 2.33 eV, at Γ. Here k is in the reciprocal axes of the conventional cell."]}, "run_times": {"this_calculation": ["VASP, r²SCAN single point, 10 runs (spin-polarised, light settings): from 4.5 min (12 atoms, 12 k-points) to 24 min (24 atoms, 12 k-points) on 4 vCPUs, summing to 2.0 h.", "VASP, r²SCAN single point, 6 runs (spin-polarised): from 5.1 min (24 atoms, 12 k-points, light settings) to 28 min (24 atoms, 40 k-points) on 16 vCPUs, summing to 62 min.", "The learned potential PET-OMat, finite-difference Hessian to precondition DFT's relaxation (12 atoms): 13 s on 4 vCPUs (Intel Xeon).", "VASP, r²SCAN relaxation (12 atoms, 20 k-points, spin-polarised, 3 steps): 6.1 min on 16 vCPUs (AMD EPYC).", "VASP, r²SCAN single point with band energies (12 atoms, 80 k-points, bands at 72 k-points, spin-polarised): 16 min on 16 vCPUs (AMD EPYC).", "Together these used 30 vCPU-hours."]}}